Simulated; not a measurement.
{"formula": "Zn5Se4S", "space_group": "R3m", "property": "Pockels effect", "method": {"name": "r²SCAN perturbation theory for χ⁽²⁾, the Raman tensors, the Born charges and the vibrations at Γ, in a clamped cell at 0 K and at low optical frequency", "program": "The DFT code, with our own scripts for combining those by Veithen, Gonze and Ghosez's formula", "known_error": "In our tests on ten bulk crystals with gaps over 1.5 eV in r²SCAN, a main entry was typically 16% from the measured one and 0.6 to 1.3 times it, but three or four times off against films of AlN and GaN, and other entries were rougher."}, "notes": ["r is in Voigt's notation, with x along a and z along c. Symmetry gives the entries that aren't listed, and all change sign in the inverted crystal.", "Each largest value is over all polarisations of the light and directions of the field. The field's sense, which isn't given, is the one that makes r positive, and its parts' signs follow that.", "A field E changes the refractive index n by −n³rE/2.", "The remaining notes are on the crystal's structure and ground state.", "The gap in r²SCAN is typically 20 to 30% too narrow, by our tests."], "structure": {"cell": {"a": 3.967, "c": 48.6}, "sites": [["Zn", "3a", 0, 0, 0], ["Zn", "3a", 0, 0, 0.1978], ["Zn", "3a", 0, 0, 0.3956], ["Zn", "3a", 0, 0, 0.5988], ["Zn", "3a", 0, 0, 0.7968], ["Se", "3a", 0, 0, 0.1474], ["Se", "3a", 0, 0, 0.5484], ["Se", "3a", 0, 0, 0.7464], ["Se", "3a", 0, 0, 0.9495], ["S", "3a", 0, 0, 0.3476]], "relaxed_in": "r²SCAN", "starting_structure": "a calculated one from the Materials Project"}, "values": {"largest_r_pm_per_V": 2.7, "largest_n3r_pm_per_V": 41.6, "largest_n3r_over_the_permittivity_along_the_field_pm_per_V": 4.48, "of_the_largest_r": {"light_polarised": "along c", "field": "along c", "electrons_part_pm_per_V": 2.43, "ions_part_pm_per_V": 0.26, "clamped_permittivity_along_the_field": 9.28, "vibrations_that_give_most": [{"frequency_cm-1": 209, "part_pm_per_V": 0.17, "kinetic_energy": "53% on Zn and 46% on Se"}, {"frequency_cm-1": 318, "part_pm_per_V": 0.06, "kinetic_energy": "78% on S and 20% on Zn"}]}, "r_pm_per_V": {"r33": 2.7, "r22": -1.9, "r51": -1.3, "r13": -1.29}, "electrons_parts_pm_per_V": {"r33": 2.43, "r22": -1.66, "r51": -1.14, "r13": -1.13}, "ions_parts_pm_per_V": {"r33": 0.26, "r22": -0.24, "r51": -0.17, "r13": -0.16}, "refractive_indices_for_light_polarised": {"across c": 2.494, "along c": 2.489}}, "ground_state": {"method": "r²SCAN", "program": "dft", "energy_above_hull_meV_per_atom": 8, "magnetic_order": "none"}, "notes_on_the_results": {"notes": ["The electrons' response keeps r²SCAN's own gap, which is about 1.9 eV on its k-mesh, though a mesh can miss the band edges. The cell is clamped, as above its acoustic resonances, so the part that a piezoelectric strain adds is left out.", "The product n³r is largest for about the same light and field as r.", "The ratio of n³r to the clamped permittivity along the field is largest for about the same light and field as r."]}, "run_times": {"this_property": ["r²SCAN DFPT Raman tensors and χ⁽²⁾ with their ground state (10 atoms, 49 k-points, 392-point k-mesh for the density and further k-points of its own for the field's response): 13 min on 16 vCPUs (AMD EPYC).", "r²SCAN DFPT Γ-point phonons, permittivity and Born charges with their ground state (10 atoms, 100 k-points, 100-point k-mesh for the density and further k-points of its own for the field's response): 76 s on 16 vCPUs (AMD EPYC).", "Together these used 3.9 vCPU-hours."]}}